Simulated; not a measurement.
{"formula": "Tm", "space_group": "R-3m", "property": "Bader charges", "method": {"name": "r²SCAN, with Bader's analysis of the density", "program": "our DFT code", "known_error": "In our tests on ten compounds of lanthanides with 4f in the core, our DFT code's charge on the lanthanide was 0.03 to 0.08 e higher than VASP's, and no other element's differed by more."}, "notes": ["Sites are numbered by element in the order of the structure's list, and are given only where an element's atoms differ by 0.05 e or more.", "A Bader charge is not an oxidation state: in a salt it's usually smaller, and in an alloy it also counts how the atoms share the space.", "Our own script averages the atoms' charges, and gives any maximum of the density on a bond between two like atoms of a non-metal or metalloid to those atoms.", "Electrons between the atoms, as in an electride, count as an atom's unless the density has a maximum there.", "The remaining notes are on the crystal's structure and ground state.", "A real form can lie above another if it is made at high pressure or temperature. DFT can also misrank two forms, as r²SCAN puts rutile above anatase, and hcp Co above bcc.", "Tm is calculated as trivalent, with its 4f electrons held in the core, so their moment and levels are left out. Its PAW file is pslibrary's, regenerated with an added f projector that was set by agreement with VASP.", "r²SCAN can give a metal moments that are too large, or that the real one lacks, and can choose the wrong order."], "structure": {"cell": {"a": 3.521, "c": 25.39}, "sites": [["Tm", "3a", 0, 0, 0], ["Tm", "6c", 0, 0, 0.2222]], "relaxed_in": "r²SCAN", "starting_structure": "a calculated one from the Materials Project"}, "values": {"mean_charges_e": {"Tm": 0.02}, "charges_of_unlike_sites_e": {"Tm1": 0.17, "Tm2": -0.06}, "mean_basin_volumes_Å3": {"Tm": 30.1}, "electrons_outside_the_atoms_per_formula_unit": 0.02}, "ground_state": {"method": "r²SCAN", "program": "our DFT code", "energy_above_hull_meV_per_atom": 6, "magnetic_order_without_4f_moments": "antiferromagnetic"}, "notes_on_the_results": {"notes": ["The density has maxima away from the nuclei, whose 0.02 electrons per formula unit belong to no atom.", "The remaining notes are on the crystal's structure and ground state.", "The crystal lies 6 meV per atom above another structure of this formula, a measured one (COD 1540058) in space group P6_3/mmc."]}, "run_times": {"this_property": ["Our DFT code, r²SCAN single point with Bader charges (3 atoms, 2,700 k-points, spin-polarised): 2.5 min on 4 vCPUs (AMD EPYC)."]}}